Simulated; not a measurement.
{"formula": "NaSnVCl6", "space_group": "P-31c", "property": "orbital make-up of the electronic states", "method": {"name": "r²SCAN+U+rVV10 (U = 1 eV on V), with Löwdin's projections of the states", "program": "our DFT code", "known_error": "In our tests on eleven compounds of Cr to Ni, VASP's U, which acts on other orbitals than our DFT code's, gave the d states 1 to 9 points more of the valence edge, in one made the lowest empty state another band's, and moved the d states' centre up by up to 0.4 eV and the anion's p down by up to 0.6 in the five where those were compared, while another choice of orbitals often changes a share by 10 to 60% of itself."}, "notes": ["Our DFT code projects the states on free atoms' orbitals, made orthogonal by Löwdin's method, and our own script averages over energy, so counts and shares are approximate.", "A shell's centre is the mean energy of the middle 80% of its filled states, over all its element's atoms, and its marks are the means around their 10% and 90% points. Its count includes its share of the bonds, so a formally empty shell has one too.", "Energies are from the valence-band top, and states are counted down to −17 eV. A shell may have gaps between its marks, so its centre is a mean and needn't be a level. Weight in a distant band can pull a mark far out, and the centre too.", "The U lowers the filled states of the shell that it acts on and raises the empty ones, so these figures depend on its size.", "The shares of the highest filled and the lowest empty state are means over any states that are degenerate with them. Those within 0.3 eV can differ, since a flatter band nearby can outweigh that state.", "The rest of the states lies in shells that aren't named, such as most elements' outer s, or in no orbital, as between the atoms. Most metals' empty p shells aren't projected on, so their neighbours' counts and shares take in part of that weight.", "These states are calculated without spin–orbit coupling, which would split Sn 5p.", "The remaining notes are on the crystal's structure and ground state.", "In our tests on five chlorides and bromides, the gap in r²SCAN with a U was up to 1.5 eV too narrow.", "r²SCAN+U+rVV10 can choose the wrong magnetic order, or give one to a crystal that really has none."], "caution": "The crystal's structure or ground state is in some doubt; see the notes after the results.", "values": {"filled_shells": {"Sn 5s": {"electrons_per_atom": 1.9, "centre_eV": -4.7, "lower_mark_eV": -7.4, "upper_mark_eV": -0.3}, "Sn 5p": {"electrons_per_atom": 1.3, "centre_eV": null, "lower_mark_eV": null, "upper_mark_eV": -2.3}, "V 3d": {"electrons_per_atom": 3.4, "centre_eV": -2.27, "lower_mark_eV": -5.2, "upper_mark_eV": -0.4}, "Cl 3p": {"electrons_per_atom": 5.5, "centre_eV": -2.74, "lower_mark_eV": -4.3, "upper_mark_eV": -1.4}}, "shares_within_0.3_eV_of_the_valence_band_top_percent": {"Cl 3p": 51, "V 3d": 24, "Sn 5s": 21, "Sn 5p": 1, "the rest": 2}, "shares_within_0.3_eV_of_the_conduction_band_bottom_percent": {"V 3d": 85, "Cl 3p": 13, "Sn 5p": 1, "the rest": 1}, "shares_of_the_highest_filled_state_percent": {"Cl 3p": 67, "Sn 5s": 31, "the rest": 2}, "shares_of_the_lowest_empty_state_percent": {"V 3d": 87, "Cl 3p": 9, "Sn 5p": 1, "the rest": 3}}, "structure": {"cell": {"a": 6.662, "c": 11.666}, "sites": [["Na", "2c", "1/3", "2/3", 0.25], ["Sn", "2b", 0, 0, 0], ["V", "2d", "2/3", "1/3", 0.25], ["Cl", "12i", 0.0363, 0.3748, 0.6317]], "relaxed_in": "r²SCAN+U+rVV10 (U = 1 eV on V)", "starting_structure": "a calculated one from the Alexandria database"}, "ground_state": {"method": "r²SCAN+U+rVV10", "program": "our DFT code", "energy_above_hull_meV_per_atom": 55, "magnetic_order": "antiferromagnetic", "kind_of_order_is_decided_in_this_method": false}, "notes_on_the_results": {"notes": ["Part of Sn 5p lies far down, among the s bands, which pull its lower mark down to −15.0 eV, and can pull its centre too, which comes out at −5.36 eV, so neither is given as a value.", "The remaining notes are on the crystal's structure and ground state.", "The magnetic order is undecided, since the lowest states are too close to rank with confidence.", "The gap depends on the order: in r²SCAN+U+rVV10 and on the same k-points, another state, with a net moment of 2.0 μB per formula unit, has a gap that is 0.14 eV narrower.", "The electrons with a U may settle in several states, and this is the lowest that a search found in this cell."]}, "run_times": {"this_property": ["Our DFT code, r²SCAN+U+rVV10 single point with density of states (18 atoms, 75 k-points, 500-point k-mesh for the density of states, spin-polarised): 2.0 min on 16 vCPUs (Intel Xeon)."]}}